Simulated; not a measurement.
{"formula": "FrPbBiCl6", "space_group": "P312", "property": "refractive index and optical absorption", "method": {"name": "r²SCAN with spin–orbit coupling, by independent particles, with the shift that would give HSE06's gap without the coupling, and without excitons, local fields or phonons", "program": "dft", "known_error": "In our tests it missed 15 measured gaps of compounds of Tl, Pb or Bi by 0.4 eV on average, mostly too low, and eight refractive indices were 4% too high."}, "notes": ["Each transition is smeared by 0.1 eV, which limits how well an onset is placed.", "In our tests on five halides of Tl or Pb, HSE06's gap with the coupling was 0.4 to 1.0 eV narrower than the measured one.", "The remaining notes are on the crystal's structure and ground state.", "Nearly all the compounds of Fr from which the hull is built are copies of like elements' compounds, so a missing competing phase is likelier than usual.", "Without spin–orbit coupling, the gap in r²SCAN+rVV10 of a compound of Pb, Bi or Po can be far wider than the real one, as it is in PbTe and Bi₂Te₃.", "With spin–orbit coupling a gap in r²SCAN+rVV10 is usually too narrow, so it needn't be nearer the real one than the gap without."], "structure": {"cell": {"a": 7.366, "c": 7.393}, "sites": [["Fr", "1a", 0, 0, 0], ["Pb", "1d", "1/3", "2/3", 0.5], ["Bi", "1f", "2/3", "1/3", 0.5], ["Cl", "6l", 0.3915, 0.0171, 0.7186]], "relaxed_in": "r²SCAN+rVV10", "starting_structure": "a guess, made by putting other elements into another crystal's structure, with its cell estimated from like compounds, by learned potentials and a fit to DFT's volumes"}, "values": {"refractive_index_at_long_wavelengths": 1.86, "electronic_permittivity": 3.46, "refractive_index_at_589_nm": 1.93, "refractive_index_at_589_nm_by_polarisation": {"across c": 1.94, "along c": 1.92}, "birefringence_at_long_wavelengths": 0.014, "birefringence_at_589_nm": 0.019, "abbe_number": 15, "onset_of_direct_absorption_at_1_per_μm_eV": 3.66, "onset_above_band_gap_eV": 0.11, "onset_of_direct_absorption_at_10_per_μm_eV": 3.83, "direct_absorption_at_589_nm_per_μm": 0, "efficiency_of_an_ideal_solar_cell_0.5_μm_thick_by_direct_absorption_percent": 0.7}, "ground_state": {"method": "r²SCAN+rVV10", "program": "dft", "energy_above_hull_meV_per_atom": 71, "magnetic_order": "none"}, "notes_on_the_results": {"notes": ["Every transition is moved up by 0.50 eV, which without the coupling would make the least direct gap 4.49 eV, as in HSE06. The coupling narrows r²SCAN's least direct gap by 0.91 eV, to 3.09 eV, which the shift makes 3.58 eV. It narrows r²SCAN's band gap by 0.91 eV, and the same change turns the 4.46 eV in HSE06 into 3.56 eV.", "Up to 11 eV, the mean ε₂, smoothed by 0.1 eV, has 5 peaks, of which the lowest in energy and the most prominent are 3.1 at 4.0 eV, 3.4 at 5.2 eV, 4.8 at 5.9 eV and 4.1 at 6.7 eV.", "Without the coupling, by the same functional and shift, absorption would reach 1 per μm at 4.70 eV, which is 0.24 eV above its band gap of 4.46 eV; the index at 589 nm would be 1.88; the Abbe number would be 21.5; a film's efficiency would be 0.0%."]}, "run_times": {"this_property": ["r²SCAN single point, 2 runs (9 atoms): 13 s (3×3×3 k-mesh) and 17 s (5×5×5 k-mesh) on 4 vCPUs (Intel Xeon).", "r²SCAN single point with band energies, 2 runs (9 atoms, 3×3×3 k-mesh): 23 s (bands at 20 k-points) and 25 s (bands at 35 k-points) on 4 vCPUs (Intel Xeon).", "HSE06 single point with band energies (9 atoms, 3×3×3 k-mesh, bands at 6 k-points): 30 s on 16 vCPUs (Intel Xeon).", "r²SCAN+SOC single point with band energies (9 atoms, 3×3×3 k-mesh, with a search for the band edges over many further k-points): 4.9 min on 16 vCPUs (Intel Xeon).", "r²SCAN+SOC single point with independent-particle optics (9 atoms, 4×4×4 k-mesh, 16×16×16 k-mesh for the optics, 118 empty bands): 35 min on 32 vCPUs (Intel Xeon).", "r²SCAN single point with independent-particle optics (9 atoms, 4×4×4 k-mesh, 16×16×16 k-mesh for the optics, 59 empty bands): 7.0 min on 16 vCPUs (Intel Xeon).", "r²SCAN single point with independent-particle optics (9 atoms, 4×4×4 k-mesh, 59 empty bands, k·p interpolation between the k-points): 11 min on 4 vCPUs (Intel Xeon).", "Together these used 23 vCPU-hours."]}}